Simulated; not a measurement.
{"formula": "CoNi6Al", "space_group": "P4/mmm", "property": "Bader charges", "method": {"name": "r²SCAN, with Bader's analysis of the density", "program": "our DFT code", "known_error": "In our tests on over 100 crystals, our DFT code's and VASP's mean charges of an element differed by 0.01 e in the median, and by about 0.3 e at most, in perchlorates, where our DFT code's match a calculation with all the electrons."}, "notes": ["Sites are numbered by element in the order of the structure's list, and are given only where an element's atoms differ by 0.05 e or more.", "A Bader charge is not an oxidation state: in a salt it's usually smaller, and in an alloy it also counts how the atoms share the space.", "Our own script averages the atoms' charges, and gives any maximum of the density on a bond between two like atoms of a non-metal or metalloid to those atoms.", "Electrons between the atoms, as in an electride, count as an atom's unless the density has a maximum there.", "The remaining notes are on the crystal's structure and ground state.", "r²SCAN puts the magnetic metals Cr, Fe and Co too low in energy beside many of their compounds, so one that has been made can seem unstable, most of all where that element is among its competing phases.", "r²SCAN can give a metal moments that are too large, or that the real one lacks, and can choose the wrong order."], "structure": {"cell": {"a": 3.499, "c": 7.061}, "sites": [["Co", "1a", 0, 0, 0], ["Ni", "1c", 0.5, 0.5, 0], ["Ni", "1d", 0.5, 0.5, 0.5], ["Ni", "4i", 0, 0.5, 0.2461], ["Al", "1b", 0, 0, 0.5]], "relaxed_in": "r²SCAN", "starting_structure": "a calculated one from the Materials Project"}, "values": {"mean_charges_e": {"Co": 0.25, "Ni": -0.38, "Al": 2.05}, "charges_of_unlike_sites_e": {"Ni1": -0.08, "Ni2": -0.73, "Ni3": -0.37}, "mean_basin_volumes_Å3": {"Co": 10.3, "Ni": 11.9, "Al": 5.0}}, "ground_state": {"method": "r²SCAN", "program": "our DFT code", "energy_above_hull_meV_per_atom": 14, "magnetic_order": "ferromagnetic"}, "run_times": {"this_property": ["Our DFT code, r²SCAN single point with Bader charges (8 atoms, 980 k-points, spin-polarised): 93 s on 4 vCPUs (AMD EPYC)."]}}